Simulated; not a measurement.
{"what": "the F 1s, O 1s, Al 2p and Ga 2p XPS lines at a defect", "defect": "a vacancy of O", "passivant": "H and F", "place": "0.7 Å into the amorphous InGaZnO₄ from interface 2, amorphous InGaZnO₄ over amorphous Al₂O₃", "stack": "amorphous Al₂O₃ on amorphous InGaZnO₄", "series": ["XPS lines: the passivants of one O vacancy (at O135, a vacancy of O) in a stack of amorphous Al₂O₃ on amorphous InGaZnO₄, by the passivant"], "model": "The clean cell has 270 atoms and is 11.0 × 11.0 Å in the plane. It repeats 14 Å of amorphous InGaZnO₄ and 11 Å of amorphous Al₂O₃, with no vacuum. The periodic stack has 14 Å of amorphous InGaZnO₄ and 11 Å of amorphous Al₂O₃, with two abrupt interfaces and no hydrogen. Both glasses were melted and quenched together, with walls to keep their cations from mixing, on the learned potential NEP89, and then annealed on the learned potential PET-MAD, while a restraint kept the layers from polarising along the normal. This one was chosen from 8 that r²SCAN relaxed, by their energies, gaps, built-in fields and odd coordinations. r²SCAN aged it by keeping whichever of 630 local disturbances lowered it, and relaxed its atoms and its period at a fixed area. The disorder of so small a cell leaves a built-in field of about 0.4 V/nm in the amorphous InGaZnO₄, in r²SCAN. It is one model of many possible local structures.", "method": "XPS binding energies by ΔSCF in VASP 6.6.1, with plane waves to 420 eV and PAW potentials, in the screened hybrid HSE06, the meta-GGA r²SCAN and the GGA PBEsol, each self-consistent. A binding energy is the total energy with one core electron taken from one atom, less the ground state's, with the atoms held. The valence electrons relax about the hole. The hole is spherical and has no spin, and the other core electrons are frozen, so there are no multiplets, spin–orbit splittings, satellites or widths. The structures were relaxed beforehand in our DFT code's HSE06. The runs have the one k-point (¼, ¼, ¼). The electron leaves the cell, and the hole's periodic images are removed by this study's own solution of Komsa and Pasquarello's model, with the layers' calculated optical permittivities. That leaves a lone hole at its nearest interface, with the thick layer on each side going on for ever, and with any layer of under 8.5 Å between them as it is. No layer has free carriers. The defect has the lowest form that a search found near its site, from starts that were built by rule or proposed by learned potentials. It's named as it was built, and its bonds show what it became. Only a few of the added and near atoms have a hole. Most near ones were picked for a bond to an added atom or for the largest change of their potential in our DFT code, so they aren't typical. Each charge has the spin that a search for lower electronic states found in our DFT code, and keeps it with the hole. Of the charges that stayed at the defect, those given are up to three that HSE06 has lowest as the Fermi level crosses the upper half of the gap of amorphous InGaZnO₄, with the one at its top, and the neutral one of a bare O vacancy. None under −4 was tried, and those over +4 only for some impurities and added protons. The defect's own images are removed by that model too, with static permittivities, and its cell is lined up with the clean stack at the far atoms. The PAW files are Al_GW, F, Ga_d, H, In_d, O and Zn. VASP's warning from BRMIX comes once, as a charged cell's run starts from neutral atoms' densities, and is harmless there. Where mixing didn't settle, a run went on by direct minimisation, and any error from FEXCP is that first try's.", "known_errors": "Against measurements, this study's HSE06 values (r²SCAN's at metals) were off on average by 0.32 eV (28.4%) in 55 shifts of atoms at interfaces or defects (with the right sign in 50 of the 51 of 0.3 eV or more), 0.33 eV (12.1%) in 16 shifts between layers (with the right sign in 16 of the 16 of 0.3 eV or more) and 0.42 eV (42% of a typical shift of 1 eV) in 38 lines counted from another element's or from a metal's Fermi level. Our marks are 25% with nine right signs in ten for each of the first two groups, and 0.5 eV for the third. By those, the first misses. Without GeO₂'s values, whose miss led us to change Ge's PAW file, the first group was 0.29 eV (26.6%) off, and the first misses. 49 more measured values have no calculated one. A measured peak's assignment to a bonding is itself often inferred, and some were measured on another shell, as Ga's and Ge's 3d. Of the shifts in the first two groups, O's 12 were 0.50 eV (32.1%) off; Ga's 6 were 0.39 eV (55%) off, too small. As a test of the frozen core, HSE06's shifts between gas molecules were set against all-electron ΔSCF in PySCF: F 1s was, on average over 9 shifts, 0.05 eV (3%) off, mostly too large; O 1s was, on average over 15 shifts, 0.02 eV (1%) off; Al 2p was, on average over 2 shifts, 0.15 eV (12%) off; Ga 2p was, on average over 2 shifts, 0.08 eV (5%) too large. In r²SCAN, a cell of twice the area moved six shifts in three clean stacks by up to 0.04 eV (4% of a shift of 1 eV), and a 4 × 4 mesh of k-points by up to 0.01. A shift between two layers includes this model's interface dipole. Its error can only be judged from the band offsets, which have the functional's own error too. In our DFT code's HSE06 its barrier for holes from amorphous InGaZnO₄ into amorphous Al₂O₃, as a mean over its interfaces, is 1.21 eV (127%) under one laboratory's measurement, and has the opposite sign, so which side's band edge is the higher is probably wrong here. Over this study's defects the size checks average 0.02, 0.03 and 0.07 eV at charges 0, ±1 and ±2 (about 9, 3 and 6% of the initial-state changes), though far-reaching forms have none. At ±3 and ±4, where few have one, the correction for the defect's images averages 0.4 eV (25%). No higher charge has one, so those are the least sure. ", "notes": ["With the defect in charge +2, 13 bonds beyond the defect's own atoms have formed or broken, so the changes include a rearrangement of the stack."], "conventions": "A shift is positive where the binding energy is higher, and counts from a layer's mean line in the clean stack: O 1s and Ga 2p from that of the amorphous InGaZnO₄ and O 1s and Al 2p from that of the amorphous Al₂O₃. A mean line is that of the layer's regular inner atoms, with their mean initial state and the mean screening of up to three of them. A shift's initial-state part is that of the core's Kohn–Sham level in the ground state, and its final-state part is the rest, which comes from how the hole is screened. Where both layers have an element, each atom's shift counts from the layer in which it lies. No shift between the two layers is given, since this model's interface dipole is probably far from a real stack's. Each binding energy is calculated as a difference from the same line in a gas, and put on an absolute scale by the measured F 1s at 694.23 eV in HF (as given in Huang, J. Chem. Theory Comput., 20, 7990, 2024), O 1s at 539.9 eV in H₂O (as given in Huang, J. Chem. Theory Comput., 20, 7990, 2024) and Al 2p at 79.33 eV in Al(C₅H₇O₂)₃ (as given in Schaaf, Lawrence Berkeley Laboratory preprint LBL-4176, 1975, on an old scale that is probably about 0.2 eV low). A shift uses no measured value. The valence edge of amorphous InGaZnO₄ is its bulk's, at the layer's middle in the clean stack, in each functional's own bands, and a crystal's includes spin–orbit coupling. Its distance from this cell's last filled level is our DFT code's, with r²SCAN's for PBEsol. A measurement from the Fermi level is higher by that level's height over the edge. An IAO charge is an atom's charge in our DFT code's intrinsic atomic orbitals, in HSE06, without the hole. Atoms keep their numbers in the clean stack. A depth counts from the plane that divides two layers, which an interface's own atoms can lie on either side of. Interface 1 is amorphous InGaZnO₄ under amorphous Al₂O₃. Interface 2 is amorphous InGaZnO₄ over amorphous Al₂O₃. Added atoms follow the last. A change is an atom's binding energy with the defect, less its own in the clean stack. Places in Å count from the defect's centre, with z across the layers. In the model of the images the defect is three Gaussian charges of either sign, at that centre and 4 Å above and below it, which add up to its own and are fitted to the far atoms' levels.", "mean_lines_of_the_clean_stack": [{"line": "Ga 2p", "layer": "amorphous InGaZnO₄", "inner_atoms": 11, "of_which_a_hole_counts_in_the_mean": 3, "shift_eV": "the zero", "Ga 2p binding energy from the valence edge of amorphous InGaZnO₄, less that of gaseous GaCl₃ from the vacuum, eV": {"HSE06": -11.14, "r²SCAN": -10.37, "PBEsol": -10.1}, "standard_deviation_of_their_initial_state_shifts_in_PBEsol_eV": 0.19, "slope_of_the_layer's_initial_state_shifts_along_z_in_PBEsol_eV_per_nm": -0.08, "part of the line that is screening by the other layers, in the continuum model, eV": 0.04}, {"line": "O 1s", "layer": "amorphous InGaZnO₄", "inner_atoms": 45, "of_which_a_hole_counts_in_the_mean": 3, "shift_eV": "the zero", "O 1s binding energy from the valence edge of amorphous InGaZnO₄, eV": {"HSE06": 527.74, "r²SCAN": 528.57, "PBEsol": 528.93}, "standard_deviation_of_their_initial_state_shifts_in_PBEsol_eV": 0.34, "slope_of_the_layer's_initial_state_shifts_along_z_in_PBEsol_eV_per_nm": -0.08, "part of the line that is screening by the other layers, in the continuum model, eV": 0.02}, {"line": "Al 2p", "layer": "amorphous Al₂O₃", "inner_atoms": 25, "of_which_a_hole_counts_in_the_mean": 3, "shift_eV": "the zero", "Al 2p binding energy on a scale that puts the mean O 1s line of the amorphous Al₂O₃ at 531 eV, eV": {"HSE06": 74.56, "r²SCAN": 74.51, "PBEsol": 74.42}, "standard_deviation_of_their_initial_state_shifts_in_PBEsol_eV": 0.38, "slope_of_the_layer's_initial_state_shifts_along_z_in_PBEsol_eV_per_nm": 0.22, "part of the line that is screening by the other layers, in the continuum model, eV": -0.04}, {"line": "O 1s", "layer": "amorphous Al₂O₃", "inner_atoms": 40, "of_which_a_hole_counts_in_the_mean": 3, "shift_eV": "the zero", "standard_deviation_of_their_initial_state_shifts_in_PBEsol_eV": 0.42, "slope_of_the_layer's_initial_state_shifts_along_z_in_PBEsol_eV_per_nm": 0.22, "part of the line that is screening by the other layers, in the continuum model, eV": -0.05}], "the_same_atoms_in_the_clean_stack": [{"atom": "O93", "place": "1.1 Å into the amorphous InGaZnO₄ from interface 2", "bonds_angstrom": {"Ga9": 1.88, "Zn48": 1.988, "In26": 2.132}, "bond_angles_degrees": [98, 119, 132], "iao_charge": -0.95, "O 1s shift, eV": {"HSE06": -0.4, "r²SCAN": -0.37, "PBEsol": -0.37}, "parts_of_PBEsol's_shift_eV": {"initial_state": -0.48, "final_state": 0.11}}, {"atom": "Al181", "place": "0.5 Å into the amorphous Al₂O₃ from interface 2", "bonds_angstrom": {"O135": 1.728, "O114": 1.745, "O208": 1.775, "O194": 1.779}, "iao_charge": 1.31, "Al 2p shift, eV": {"HSE06": -0.18, "r²SCAN": -0.22, "PBEsol": -0.2}, "parts_of_PBEsol's_shift_eV": {"initial_state": -0.1, "final_state": -0.1}}, {"atom": "Ga5", "place": "1.1 Å into the amorphous InGaZnO₄ from interface 2", "bonds_angstrom": {"O257": 1.866, "O135": 1.932, "O121": 1.935, "O89": 2.015, "O96": 2.097}, "iao_charge": 1.09, "Ga 2p shift, eV": {"HSE06": 0.28, "r²SCAN": 0.26, "PBEsol": 0.25}, "parts_of_PBEsol's_shift_eV": {"initial_state": 0.12, "final_state": 0.13}}], "with_the_defect": [{"charge": "+2", "net_spin_moment_mu_B": 0, "Fermi levels at which our DFT code's HSE06 has it lowest of the charges that stayed at the defect, in eV over the valence edge of amorphous InGaZnO₄ where that layer comes nearest, in a gap of 2.62 eV": [0.0, 2.62], "place": "0.6 Å into the amorphous InGaZnO₄ from interface 2", "new_bonds_angstrom": {"In21–O72": 2.36, "In32–F272": 2.34, "In37–O218": 2.42, "In39–O117": 2.21, "O73–Al181": 2.03, "O86–Al185": 2.19, "O93–H271": 0.97, "Al162–O239": 2.17, "Al170–O222": 2.08, "Al181–F272": 1.76, "Al187–O249": 1.88}, "broken_bonds_angstrom": {"In22–O65": 2.99, "In37–O100": 2.98, "In39–O72": 3.23, "Zn46–O92": 2.93, "O97–Al187": 2.72, "Al165–O222": 2.79}, "atoms_with_a_hole": [{"atom": "F272", "which": "added", "place": "0.7 Å into the amorphous InGaZnO₄ from interface 2", "bonds_angstrom": {"Al181": 1.759, "In32": 2.338}, "bond_angles_degrees": [121], "iao_charge": -0.52, "F 1s binding energy from the valence edge of amorphous InGaZnO₄, eV": {"HSE06": 683.77, "r²SCAN": 684.65, "PBEsol": 684.69}}, {"atom": "O93", "which": "bonded to the added H", "place": "0.9 Å into the amorphous InGaZnO₄ from interface 2", "bonds_angstrom": {"H271": 0.967, "Ga9": 2.082, "Zn48": 2.23, "In26": 2.264}, "iao_charge": -0.8, "O 1s shift, eV": {"HSE06": 2.2, "r²SCAN": 2.19, "PBEsol": 1.99}, "parts_of_PBEsol's_shift_eV": {"initial_state": 1.23, "final_state": 0.76}, "change_eV": {"HSE06": 2.6, "r²SCAN": 2.56, "PBEsol": 2.35}, "parts_of_PBEsol's_change_eV": {"initial_state": 1.71, "final_state": 0.64}}, {"atom": "Al181", "which": "bonded to the added F", "place": "0.7 Å into the amorphous Al₂O₃ from interface 2", "bonds_angstrom": {"F272": 1.759, "O208": 1.781, "O114": 1.8, "O194": 1.805, "O73": 2.027}, "iao_charge": 1.32, "Al 2p shift, eV": {"HSE06": 1.18, "r²SCAN": 1.12, "PBEsol": 1.02}, "parts_of_PBEsol's_shift_eV": {"initial_state": 1.07, "final_state": -0.05}, "change_eV": {"HSE06": 1.36, "r²SCAN": 1.34, "PBEsol": 1.22}, "parts_of_PBEsol's_change_eV": {"initial_state": 1.17, "final_state": 0.05}}, {"atom": "Ga5", "which": "2.3 Å from the defect's centre", "place": "1.2 Å into the amorphous InGaZnO₄ from interface 2", "bonds_angstrom": {"O257": 1.825, "O121": 1.877, "O96": 1.912, "O89": 1.916}, "iao_charge": 1.1, "Ga 2p shift, eV": {"HSE06": 1.09, "r²SCAN": 1.06, "PBEsol": 0.99}, "parts_of_PBEsol's_shift_eV": {"initial_state": 0.92, "final_state": 0.07}, "change_eV": {"HSE06": 0.81, "r²SCAN": 0.79, "PBEsol": 0.74}, "parts_of_PBEsol's_change_eV": {"initial_state": 0.8, "final_state": -0.06}}], "near_atoms_angstrom": {"F272": [-0.87, 0.57, 0.17], "Al181": [-0.16, 1.2, -1.31], "H271": [1.94, -0.82, -0.23], "O194": [1.1, 0.1, -2.0], "Ga5": [-1.07, -1.94, 0.58], "O89": [0.0, -2.22, -0.99], "O114": [0.86, 2.42, -0.47], "O121": [-0.35, -1.4, 2.23], "O73": [-1.37, -0.11, -2.27], "Al160": [-0.05, -1.2, -2.45], "O93": [2.28, -1.51, 0.36], "Zn48": [1.7, -1.02, 2.45], "O257": [-2.83, -1.46, 0.51], "In32": [-3.19, 0.64, 0.51], "O208": [-1.3, 2.36, -2.03], "O256": [-2.37, 0.77, 2.47], "O76": [2.95, 0.58, 1.92], "Ga9": [1.6, -3.28, -0.5], "Al177": [2.79, 0.55, -2.48], "O214": [3.58, 0.79, -0.9], "In26": [4.38, -0.72, 0.66]}, "PBEsol's initial-state changes of the near atoms' lines, with no hole, eV": {"Al181 2p": 1.17, "O194 1s": 0.73, "Ga5 2p": 0.8, "O89 1s": 0.64, "O114 1s": 0.61, "O121 1s": 0.6, "O73 1s": 1.46, "Al160 2p": 1.07, "O93 1s": 1.71, "Zn48 2p": 0.64, "O257 1s": 0.85, "In32 3d": 0.75, "O208 1s": 0.37, "O256 1s": 0.61, "O76 1s": 0.51, "Ga9 2p": 0.31, "Al177 2p": 0.33, "O214 1s": 0.35, "In26 3d": 0.56}}], "agreement_of_the_functionals_on_the_changes": {"margin": 0.1, "all methods": {"on_each_atom's_sign": {"agree": 3, "disagree": 0}, "on_each_pair's_order": {"agree": 3, "disagree": 0}}, "r²SCAN against HSE06": {"on_each_atom's_sign": {"agree": 3, "disagree": 0}, "on_each_pair's_order": {"agree": 3, "disagree": 0}, "mean_difference": -0.0267, "mean_absolute_difference_as_percent_of_the_mean_size": 1.7, "mean_absolute_difference_in_changes_between_atoms_as_percent_of_their_mean_size": 1.1}, "PBEsol against HSE06": {"on_each_atom's_sign": {"agree": 3, "disagree": 0}, "on_each_pair's_order": {"agree": 3, "disagree": 0}, "mean_difference": -0.153, "mean_absolute_difference_as_percent_of_the_mean_size": 9.6, "mean_absolute_difference_in_changes_between_atoms_as_percent_of_their_mean_size": 10.1}}, "median minutes for one hole on 32 CPUs, with each functional starting from the last one's orbitals": {"PBEsol": 7.1, "r²SCAN": 5.7, "HSE06": 58.4}, "run_times": ["single points of the ground state in VASP, in PBEsol, then r²SCAN, then HSE06, 2 runs (270 to 271 atoms): 5,350 to 6,063 s each on 32 vCPUs (AMD EPYC).", "single points with a core hole in VASP, in PBEsol, then r²SCAN, then HSE06, 19 runs (270 to 271 atoms): 3,153 to 8,145 s each on 32 vCPUs (AMD EPYC, Intel Xeon)."]}